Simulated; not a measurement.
{"subject": "Segregation of Mo in place of Si to the coincidence interface of tetragonal WSi2(110) with Ti-terminated TiN(111)", "series": ["Guests in place of Si at the coincidence interface of tetragonal WSi2(110) with Ti-terminated TiN(111), in which the guest changes", "Mo in place of Si at the interfaces of WSi2 (C11b), in which the other material or the faces that meet changes"], "method": "Plane-wave PAW r²SCAN, at a cutoff of 510 eV, with no spin–orbit coupling, zero-point energy or entropy. The periodic cell has 135 sites and one guest for every 0.71 nm² of the interface, 9.0 Å from its images. Its size is fixed, and its second interface, whose atoms are held, is 13.6 Å away across the WSi2. The learned potential PET-MAD proposed forms at the interface from 63 starts. r²SCAN relaxed 6 of those forms, mostly the likeliest to be lowest. The perfect crystal, in a cell of 81 sites, was searched likewise. Throughout, the perfect crystal included, the guest replaces one Si atom. It may prefer another sort of site, which isn't compared here. A guest beside a vacancy wasn't tried, and a large one may lie lower there. Nor was it tried on the sites of the TiN or inside that, where it may lie lower. Relaxations ran to 0.015 eV/Å, looser than the program's default, on 6 k-points with a Gaussian smearing of 0.25 eV. Each energy is a single point on 35 k-points, at a smearing of 0.15 eV, with a search for lower electronic states, extrapolated to no smearing. In those the program solves a few k-points and interpolates to the rest, which isn't its default, and the search's trials take a coarser mesh. The other cells' meshes are about as dense. The other methods are such single points on r²SCAN's lowest structures, scaled to their own volume of WSi2: PBEsol (480 eV, lengths × 0.9988) and RPBE (480 eV, lengths × 1.011). Neighbours are an element's atoms up to 1.25 times as far as its nearest. A segregation energy is a form's energy less that of the guest's lowest form in the perfect crystal, so a negative one means that the interface binds it. The perfect crystal's lowest form was also relaxed in r²SCAN in a cell of 432 sites. That changes its lowest energy by -0.06 eV in r²SCAN, -0.03 eV in PBEsol and -0.03 eV in RPBE, and the segregation energies count from there. Whether the guest would dissolve or precipitate isn't tested.", "known_errors": "In our tests on 6 cases at interfaces, twice the area moved the lowest segregation energy by 0.04 eV on average (8% of the mean size, and at most 0.11 eV), and the change in the work of separation by 0.07 eV on average (8% of the mean size, and at most 0.18 eV). Harder searches on other potentials found a form over 0.05 eV lower, in the bulk or at the interface, in none of 20 random cases, and on the faces in 4 of 20. None of those tests had a compound wire or SiO2. In MoSi2 and WSi2 a defect's energy can converge slowly with the cell's size. So a weak binding's sign may differ at a lower coverage. ", "lab_check": "Too few measurements could be compared to pass or fail our segregation energies at interfaces. Against the only one, a loosely measured enthalpy at Al's interface with Al₂O₃, r²SCAN bound the guest too weakly, by 57% of the measured size.", "clean_interface": {"method": "r²SCAN", "surface_cells_of_wire_and_partner": [4, 9], "angle_between_their_shortest_lattice_vectors_deg": 0.2, "wire_strain_percent": 0, "partner_principal_strains_percent": [1.2, 0.4], "wire_thickness_A": 13.6, "partner_thickness_A": 9.6, "wire_atoms_in_a_full_layer": 12, "wire_atoms_added_at_the_interface": 0, "wires_outer_layers": [{"atoms": 12, "spacing_from_the_partners_first_layer_A": 2.34}], "pairs_across_the_interface": {"Si-N": {"shortest_A": 3.49}, "Si-Ti": {"shortest_A": 2.46, "within_3.25_A": {"pairs_per_nm2": 19.7, "mean_A": 2.66}}, "W-N": {"shortest_A": 3.62}, "W-Ti": {"shortest_A": 2.55, "within_3.86_A": {"pairs_per_nm2": 26.8, "mean_A": 3.32}}}, "work_of_separation_J_m2": 4.49, "work_of_parting_one_layer_within_the_wire_J_m2": 4.3, "found_by": "learned potentials' searches over translations and the number of the wire's formula units, with the lowest forms relaxed in r²SCAN. The orientation and termination were chosen, and the interface was kept sharp."}, "in_the_perfect_crystal": [{"form": "in place of Si", "r²SCAN": {"site_without_the_guest": {"neighbours": "9 Si at a mean 2.88 Å and 5 W at a mean 2.61 Å", "Voronoi_volume_A3": 13.4}, "guest_to_neighbours_A": {"W": [2.58, 2.68, 2.68, 2.68, 2.68], "Si": [2.64, 2.64, 2.64, 2.64, 2.64, 3.19, 3.19, 3.19, 3.19]}, "guest_Voronoi_volume_A3": 13.9, "largest_move_of_the_host_A": 0.04, "guest_Bader_charge_e": 0.43, "guest_Hirshfeld_moment_muB": 0.88}, "PBEsol": {"guest_Hirshfeld_moment_muB": 0.59}, "RPBE": {"guest_Hirshfeld_moment_muB": 0.72}}], "at_the_interface": [{"form": "in place of Si, 1.1 Å from the plane", "such_places_per_nm2": 1.41, "r²SCAN": {"site_without_the_guest": {"neighbours": "4 Si at a mean 2.66 Å, 4 W at a mean 2.63 Å, 3 Ti at a mean 2.89 Å and 3 N at a mean 3.89 Å", "Voronoi_volume_A3": 14.3}, "guest_to_neighbours_A": {"Si": [2.6, 2.6, 2.68, 2.78], "W": [2.61, 2.67, 2.67, 2.99], "Ti": [2.65, 2.65, 3.21], "N": [3.36, 4.04, 4.04]}, "guest_Voronoi_volume_A3": 14.7, "largest_move_of_the_host_A": 0.16, "guest_Bader_charge_e": -0.11, "guest_Hirshfeld_moment_muB": 0.0, "segregation_energy_eV": -2.44}, "PBEsol": {"guest_Hirshfeld_moment_muB": 0.0}, "RPBE": {"guest_Hirshfeld_moment_muB": 0.0}}, {"form": "in place of Si, 1.1 Å from the plane (the roomiest site)", "such_places_per_nm2": 1.41, "r²SCAN": {"site_without_the_guest": {"neighbours": "4 W at a mean 2.63 Å, 6 Si at a mean 2.85 Å, 3 Ti at a mean 2.92 Å and 3 N at a mean 3.95 Å", "Voronoi_volume_A3": 14.3}, "guest_to_neighbours_A": {"W": [2.58, 2.67, 2.67, 2.98], "Si": [2.63, 2.63, 2.69, 2.76], "Ti": [2.64, 2.65, 3.28], "N": [3.42, 3.95, 3.95]}, "guest_Voronoi_volume_A3": 14.7, "largest_move_of_the_host_A": 0.12, "guest_Bader_charge_e": -0.12, "guest_Hirshfeld_moment_muB": 0.0, "segregation_energy_eV": -2.32}}, {"form": "in place of Si, 1.1 Å from the plane", "such_places_per_nm2": 2.82, "r²SCAN": {"site_without_the_guest": {"neighbours": "4 Si at a mean 2.63 Å, 4 W at a mean 2.64 Å and 3 Ti at a mean 2.90 Å", "Voronoi_volume_A3": 14.2}, "guest_to_neighbours_A": {"Si": [2.57, 2.58, 2.69, 2.84], "Ti": [2.64, 2.66, 3.22], "W": [2.64, 2.64, 2.71, 2.9], "N": [3.38, 4.03, 4.07]}, "guest_Voronoi_volume_A3": 14.7, "largest_move_of_the_host_A": 0.18, "guest_Bader_charge_e": -0.15, "guest_Hirshfeld_moment_muB": 0.0, "segregation_energy_eV": -2.31}}, {"form": "in place of Si, 1.1 Å from the plane", "such_places_per_nm2": 2.82, "r²SCAN": {"site_without_the_guest": {"neighbours": "4 W at a mean 2.62 Å, 4 Si at a mean 2.64 Å, 2 Ti at a mean 2.71 Å and 3 N at a mean 3.94 Å", "Voronoi_volume_A3": 14.2}, "guest_to_neighbours_A": {"Si": [2.59, 2.59, 2.7, 2.83], "W": [2.61, 2.65, 2.71, 2.87], "Ti": [2.65, 2.66, 3.28], "N": [3.45, 3.95, 3.95]}, "guest_Voronoi_volume_A3": 14.7, "largest_move_of_the_host_A": 0.15, "guest_Bader_charge_e": -0.15, "guest_Hirshfeld_moment_muB": 0.0, "segregation_energy_eV": -2.28}}, {"form": "in place of Si, 1.4 Å from the plane", "such_places_per_nm2": 1.41, "r²SCAN": {"site_without_the_guest": {"neighbours": "1 Ti at a mean 2.47 Å, 6 Si at a mean 2.73 Å and 4 W at a mean 2.57 Å", "Voronoi_volume_A3": 13.2}, "guest_off_that_site_A": 0.5, "guest_to_neighbours_A": {"Ti": [2.37], "Si": [2.61, 2.64, 2.64, 2.86], "W": [2.64, 2.68, 2.69, 2.94]}, "guest_Voronoi_volume_A3": 15.3, "largest_move_of_the_host_A": 0.41, "guest_Bader_charge_e": 0.03, "guest_Hirshfeld_moment_muB": 0.0, "segregation_energy_eV": -1.29}}, {"form": "in place of Si, 1.4 Å from the plane (the tightest site)", "such_places_per_nm2": 1.41, "r²SCAN": {"site_without_the_guest": {"neighbours": "1 Ti at a mean 2.46 Å, 4 W at a mean 2.58 Å and 6 Si at a mean 2.71 Å", "Voronoi_volume_A3": 13.0}, "guest_off_that_site_A": 0.56, "guest_to_neighbours_A": {"Ti": [2.37], "Si": [2.6, 2.61, 2.61, 2.88], "W": [2.66, 2.71, 2.71, 2.98]}, "guest_Voronoi_volume_A3": 15.4, "largest_move_of_the_host_A": 0.47, "guest_Bader_charge_e": 0.05, "guest_Hirshfeld_moment_muB": 0.0, "segregation_energy_eV": -1.16}}], "lowest_form": {"segregation_energy_eV": {"r²SCAN": -2.44, "PBEsol": -2.5, "RPBE": -2.34}, "agreement": "The methods agree on the sign. In r²SCAN, PBEsol and RPBE the interface binds the guest. They span 0.16 eV, or 6% of the largest."}, "cohesion": {"method": "The cell is parted between its two materials by 13 Å of vacuum, with a dipole correction, and relaxed. The change in the work of separation is the guest's energy on the faces less that in its lowest form at the interface (Rice and Wang's measure), so a positive one strengthens it and a negative one embrittles it. This is ideal brittle parting, with no plasticity, and it matters only as far as the guest gathers there. r²SCAN relaxed 3 of the potential's forms on the faces. The two materials stay joined at the cell's second interface.", "lab_check": "This sort missed its lab check, of the sign of a guest's effect on adhesion. With the guest in the lowest form that counted on either face, r²SCAN (in some cases r²SCAN+rVV10) had the right sign in 12 of 13 cases where it lowers a measured adhesion, and in 6 of 11 where it raises one (3 of 11 before we found values on oxides' faces unsound, and stopped counting them). With the guest kept on the wire's face those were 9 of 13 and 9 of 11. Most of the measurements are loose, and a bare face can be far more reactive than a real one.", "doubts": ["Some of these results are doubtful; see the notes after them."], "with_the_guest_on_the_face_of_the_wire": {"form": "in place of Si, in the outermost plane of the face of WSi2", "r²SCAN": {"site_without_the_guest": {"neighbours": "4 Si at a mean 2.62 Å and 4 W at a mean 2.62 Å"}, "guest_to_neighbours_A": {"Si": [2.57, 2.66, 2.66, 2.74], "W": [2.62, 2.62, 2.62, 2.74]}, "largest_move_of_the_host_A": 0.13, "guest_Bader_charge_e": 0.38, "guest_Hirshfeld_moment_muB": 0.0, "change_in_work_function_eV": 0.26, "segregation_energy_eV": -3.49}, "PBEsol": {"guest_Hirshfeld_moment_muB": 0.0}, "RPBE": {"guest_Hirshfeld_moment_muB": 0.0}, "change_in_work_of_separation_eV_per_guest": {"r²SCAN": -1.05, "PBEsol": -0.91, "RPBE": -0.96}, "at_this_coverage": {"r²SCAN": {"J_m2": -0.24, "percent_of_the_clean_work": -5.3}}, "agreement": "The methods agree on the sign. In r²SCAN, PBEsol and RPBE it lowers the work of separation of the interface. They span 0.14 eV, or 13% of the largest."}, "with_the_guest_on_the_face_of_the_other_material": {"form": "1.9 Å beyond the outermost plane of the face of TiN, with one Si site left empty on the other face", "r²SCAN": {"site_without_the_guest": {"neighbours": "4 Si at a mean 2.62 Å and 4 W at a mean 2.62 Å"}, "guest_to_neighbours_A": {"Ti": [2.45, 2.48, 2.69]}, "largest_move_of_the_host_A": 0.1, "guest_Bader_charge_e": -0.87, "guest_Hirshfeld_moment_muB": 1.64, "change_in_work_function_eV": -0.48, "segregation_energy_eV": -0.43}, "PBEsol": {"guest_Hirshfeld_moment_muB": 0.55}, "RPBE": {"guest_Hirshfeld_moment_muB": 0.89}, "change_in_work_of_separation_eV_per_guest": {"r²SCAN": 2.01, "PBEsol": 2.54, "RPBE": 1.93}, "at_this_coverage": {"r²SCAN": {"J_m2": 0.45, "percent_of_the_clean_work": 10.1}}, "agreement": "The methods agree on the sign. In r²SCAN, PBEsol and RPBE it raises the work of this parting, which isn't the easiest. They span 0.61 eV, or 24% of the largest."}, "notes_on_the_results": {"doubts": ["In r²SCAN, PBEsol and RPBE, on the faces, the cell without the guest is magnetic, and the guest can change its moments.", "The clean WSi2 parts more easily within itself, so this isn't where the joint would break, and its own atoms may also gain by staying on the other face."]}}, "structure": {"about": "The lowest form at the interface, relaxed in r²SCAN, in Å, from the guest outwards. The interface is normal to z.", "cell": [[9.029, 0.0, 0.0], [4.46, 7.851, 0.0], [1.113, 0.648, 23.214]], "atoms": "Mo 0.00 0.00 0.00; Si -0.09 2.59 -0.22; Si 2.21 -1.36 -0.23; W 2.23 1.30 -0.36; Ti 0.58 -1.43 2.15; Ti -0.96 1.21 2.15; W -2.32 1.27 -0.36; W -0.04 -2.65 -0.36; Si -2.27 -1.32 -0.54; Si 1.04 0.61 -2.50; W -1.19 -0.70 -2.66; Ti 2.01 1.17 2.21; N 0.55 0.32 3.30; Ti -2.41 -1.40 1.96; Si -1.20 1.91 -2.57; Si 1.06 -1.99 -2.57; N -0.92 -2.29 3.20; N -2.45 0.33 3.20; W 1.04 3.25 -2.59; W 3.33 -0.70 -2.59; Si -3.46 0.61 -2.57; Si -1.18 -3.32 -2.57; Ti 3.64 -1.39 2.08; Ti 0.59 3.85 2.08; N 2.13 -2.29 3.19; N -0.94 2.99 3.19; Si -4.53 -0.12 -0.20; Si -2.34 -3.88 -0.20; Ti -0.92 -0.53 4.42; Si 3.30 1.92 -2.58; Si -3.46 -2.01 -2.63; N 3.59 0.34 3.23; N 2.07 2.95 3.23; Si -0.08 -0.05 -4.86; Ti 2.10 -0.54 4.45; Ti 0.56 2.09 4.45; Si 4.51 2.62 -0.23; W -4.59 -2.67 -0.37; Ti 0.62 -3.16 4.36; Ti -2.44 2.10 4.36; W 2.16 1.26 -4.85; Si 2.19 -1.35 -4.84; Si -0.09 2.57 -4.84; N -3.90 -2.27 3.19; W -2.35 1.26 -4.86; W -0.07 -2.67 -4.86; Si -2.33 -1.35 -4.86; Ti 5.04 1.23 2.01; Ti 3.56 3.78 2.01; N -0.93 1.21 5.65; N 0.59 -1.40 5.65; Ti -3.92 -0.53 4.40; Ti -2.39 -3.15 4.40; Ti 3.59 2.09 4.40; N 2.10 1.22 5.68; N -2.41 -1.40 5.65; N 5.07 2.95 3.19; Si -4.61 -0.05 -4.85; Si -2.32 -3.98 -4.85; N 3.64 -1.39 5.65; N 0.58 3.85 5.65; W 5.53 3.22 -2.61; Ti 0.61 0.36 6.93; Si 4.42 2.57 -4.87; Si -5.68 -3.31 -2.63; W -4.59 -2.67 -4.87; Si 1.04 0.60 -7.11; W -1.22 -0.71 -7.11; Ti -0.88 -2.27 6.89; Ti -2.40 0.36 6.89; Si -1.26 1.90 -7.13; Si 1.03 -2.03 -7.13; Ti -0.90 2.96 6.85; Ti 2.13 -2.25 6.85; Ti -5.41 -3.15 4.36; N 5.10 1.21 5.64; N 3.57 3.84 5.64; Si 6.70 3.90 -0.52; Ti 6.54 3.80 1.96; Ti 2.09 2.96 6.93; Ti 3.61 0.35 6.93; W 1.01 3.21 -7.12; W 3.29 -0.71 -7.12; Si -1.19 -3.33 -7.12; Si -3.48 0.61 -7.12; Si 3.27 1.90 -7.11; N -0.89 -0.52 8.10; Si -3.48 -2.03 -7.12; Ti -3.90 -2.27 6.89; N 0.60 2.10 8.10; N 2.12 -0.52 8.10; N 0.62 -3.13 8.04; N -2.41 2.08 8.04; N -3.90 -0.52 8.10; N -2.37 -3.14 8.10; Ti 5.08 2.96 6.84; N 3.62 2.10 8.09; Si -6.85 -3.98 -4.87; Ti -0.91 1.24 9.21; Ti 0.63 -1.41 9.21; Si -0.13 -0.08 -9.34; N 6.59 3.83 5.61; W 5.52 3.21 -7.13; Ti 2.13 1.24 9.30; W 2.15 1.25 -9.37; Si -5.72 -3.33 -7.11; Si -2.35 -1.37 -9.33; Ti -2.40 -1.40 9.33; Si -0.14 2.55 -9.40; Si 2.15 -1.38 -9.40; W -2.38 1.24 -9.40; W -0.10 -2.69 -9.40; Ti 0.56 3.84 9.24; Ti 3.62 -1.42 9.24; N -5.37 -3.13 8.03; Si -4.63 -0.06 -9.40; Si -2.34 -4.00 -9.40; Ti 5.13 1.25 9.25; Ti 3.62 3.84 9.25; Si 4.39 2.55 -9.44; W -4.63 -2.69 -9.36; Si 0.98 0.57 -11.44; W -1.25 -0.73 -11.58; Si -0.15 2.50 11.49; Si 2.10 -1.37 11.49; Si -2.38 1.16 11.46; Si -0.17 -2.64 11.46; Ti 6.60 3.84 9.00; W 0.98 3.19 -11.60; W 3.25 -0.73 -11.60; Si -3.48 -2.03 -11.42; Si -6.87 -4.00 -9.44; Si 4.33 2.52 11.49; Si -4.58 -2.67 11.47; W 6.60 3.84 11.55"}, "run_times": ["relaxations with the learned potential PET-MAD, which propose the guest's sites, 3 runs (81 to 135 atoms): 36 to 228 s each on 16 vCPUs (AMD EPYC, Intel Xeon).", "r²SCAN relaxation, 13 runs (81 to 135 atoms): 79 to 810 s each on 8 vCPUs (AMD EPYC, AMD EPYC 9755, Intel Xeon, Intel Xeon 6975P-C, Intel Xeon Platinum 8259CL).", "r²SCAN single point, with a search for lower electronic states, in the DFT code, 3 runs (81 atoms): 262 to 1,621 s each on 8 vCPUs (AMD EPYC, Intel Xeon).", "r²SCAN single point, with a search for lower electronic states, in the DFT code, 12 runs (81 to 432 atoms): 18 to 184 s each on one H100.", "PBEsol stresses of the perfect crystal, for its lattice, in the DFT code (3 atoms): 22 s on 16 vCPUs (AMD EPYC).", "PBEsol single point, with a search for lower electronic states, in the DFT code, 6 runs (81 to 432 atoms): 18 to 56 s each on one H100.", "PBEsol single point, with a search for lower electronic states, in the DFT code, 3 runs (81 atoms): 87 to 263 s each on 8 vCPUs (AMD EPYC, Intel Xeon).", "RPBE stresses of the perfect crystal, for its lattice, in the DFT code (3 atoms): 25 s on 16 vCPUs (AMD EPYC).", "RPBE single point, with a search for lower electronic states, in the DFT code, 6 runs (81 to 432 atoms): 15 to 70 s each on one H100.", "RPBE single point, with a search for lower electronic states, in the DFT code, 3 runs (81 atoms): 119 to 252 s each on 8 vCPUs (AMD EPYC).", "r²SCAN single point, with a search for lower electronic states, in the DFT code (135 atoms): 604 s on 16 vCPUs (AMD EPYC).", "PBEsol single point, with a search for lower electronic states, in the DFT code (135 atoms): 356 s on 16 vCPUs (AMD EPYC).", "RPBE single point, with a search for lower electronic states, in the DFT code (135 atoms): 429 s on 16 vCPUs (AMD EPYC).", "r²SCAN relaxation (135 atoms): 2,493 s on 16 vCPUs (AMD EPYC).", "r²SCAN relaxation, 5 runs (135 to 432 atoms): 34 to 58 s each on one H100.", "r²SCAN single point, with a search for lower electronic states, in the DFT code (135 atoms): 134 s on one H200.", "PBEsol single point, with a search for lower electronic states, in the DFT code (135 atoms): 50 s on one H200.", "RPBE single point, with a search for lower electronic states, in the DFT code (135 atoms): 58 s on one H200."]}